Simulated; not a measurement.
{"formula": "MoN2", "space_group": "P6_3/mmc", "property": "point defect", "of": {"defect": "Si on N's site"}, "method": {"name": "DD-RSH-CAM supercell at one k-point, with the atoms held where r²SCAN left them after a search in PBEsol, and corrected for its size", "program": "VASP 6.6.1, with our DFT code for the band gap and the permittivities, and pydefect 0.10.1 for the correction", "known_error": "Four deep acceptors' levels were 0.4 to 1.2 eV deeper than measured."}, "notes": ["Charges from +3 to −3 were calculated, in a supercell of 72 atoms whose images lie 9.7 Å apart. There, at one mean-value k-point, away from Γ, VASP relaxed 21 defect structures with PBEsol, and then, with r²SCAN, the best at each charge that the defect held. A relaxation stops, often at its first step in the second functional, once it is predicted to gain under 4 meV more in the first or 8 meV in the second, and that gain is counted. One that runs out of steps may have up to 50 meV left. The size correction (after Kumagai and Oba) uses a static permittivity of 13.0 to 17.4 by axis.", "VASP then ran DD-RSH-CAM on four of the defect's structures and on the perfect cell, with the atoms held. Those are the states that were stable in r²SCAN or might become so, and the hybrid hasn't tested any other charge. The valence-band top is the perfect cell's highest level, moved by r²SCAN's step from its k-point to the true top, and the gap of 1.5 eV is DD-RSH-CAM's by our DFT code. DD-RSH-CAM's share of exact exchange falls from 100% at short range to 6% at long range, which is the inverse of the crystal's electronic permittivity, and is half way between at 0.3 Å. Where a band edge is made of d levels whose shell isn't full, DD-RSH-CAM's gap can be far too wide: by 1 to 3 eV in the monoxides from MnO to NiO (Liu et al., 2020, J. Phys.: Condens. Matter 32, 015502). In our tests it is 0.7 eV too wide in TiO₂, whose shell is empty, and in LiCoO₂, whose cobalt has no moment, it is 6.5 eV where HSE06 gives 4.2.", "Only the nearest neighbours are listed, so longer bonds may be left out.", "A shallow level's depth isn't the hybrid's own, since the model takes its mass and permittivity from the study in r²SCAN.", "The remaining notes are on the crystal's structure and ground state.", "The gap in r²SCAN is typically 20 to 30% too narrow, by our tests."], "structure": {"cell": {"a": 2.912, "c": 7.715}, "sites": [["Mo", "2c", "1/3", "2/3", 0.25], ["N", "4e", 0, 0, 0.0893]], "relaxed_in": "r²SCAN", "starting_structure": "a calculated one from the Open Quantum Materials Database"}, "values": {"host_band_gap_eV": 1.47, "stable_charges": [0, -1], "transition_levels": [{"charges": "0/-1", "above_valence_band_eV": 0.03, "below_conduction_band_eV": 1.44, "kind": "shallow acceptor"}]}, "ground_state": {"method": "r²SCAN", "program": "our DFT code", "energy_above_hull_meV_per_atom": 32, "magnetic_order": "none"}, "notes_on_the_results": {"notes": ["As the Fermi level rises through the gap, the defect's charge goes from 0 to −1. (0/−1) is shallow: no deeper state of its hole was found, and a hydrogen-like model with a calculated band mass of 0.52 free-electron masses binds it by roughly 0.028 eV. No positive state was found to be stable in the gap (though the crossing (+1/−1) lies only 0.20 eV inside the valence band).", "Counting from the valence-band top, the study from r²SCAN's energies, in HSE06's gap of 1.6 eV, has (0/−1) shallow, about 0.028 eV from the valence-band top by a hydrogen-like model.", "At a charge of −1, it has 1 N at 1.61 Å, where N had 1 N at 1.38 Å."]}, "run_times": {"this_property": ["Our DFT code, r²SCAN DFPT permittivity and Born charges with their ground state (6 atoms, 484 k-points, further k-points of its own for the field's response): 18 s on 4 vCPUs (AMD EPYC).", "Our DFT code, RPA@r²SCAN dielectric matrix at one q-point with its ground state (6 atoms, 9 k-points, 508 empty bands, 150 eV screening cutoff): 5 s on 4 vCPUs (Intel Xeon).", "Our DFT code, DD-RSH-CAM single point (6 atoms, 324 k-points): 8 s on 16 vCPUs (AMD EPYC).", "Our DFT code, r²SCAN single point (6 atoms, 192 k-points): 5 s on 4 vCPUs (AMD EPYC).", "Our DFT code, HSE06 single point (6 atoms, 324 k-points): 10 s on 16 vCPUs (AMD EPYC).", "Our DFT code, r²SCAN single point with band energies (6 atoms, 400 k-points, bands at 4 k-points): 5 s on 4 vCPUs (AMD EPYC).", "Our DFT code, r²SCAN DFPT Γ-point phonons, permittivity and Born charges with their ground state (6 atoms, 484 k-points, further k-points of its own for the field's response): 13 s on 16 vCPUs (AMD EPYC).", "pydefect, finite-size charge corrections, 25 runs: 2 to 3 s each on 4 vCPUs (Intel Xeon), summing to 51 s.", "Its runs, timed or not, include those on the perfect crystal, and the semilocal search for the defect's structures."]}}